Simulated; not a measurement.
{"formula": "BaNi3(CO3)4", "space_group": "R32", "property": "magnetic ordering temperature, exchange couplings and magnons", "method": {"name": "r²SCAN+U (U = 2.4 eV on Ni) fit to collinear orders' energies, with a classical Monte Carlo", "program": "The DFT code and UppASD 6.0.2", "known_error": "On oxides and fluorides with a U it was mostly too low, and came within a quarter of the measured ordering temperature for 7 of 9 in our first test but only 1 of 11 in a second, where it gave 0.1 to 2 times the measured one, and it was far too high for a ferromagnetic iodide."}, "notes": ["The couplings are from the energies of collinear orders, with the relaxed crystal held. 14 runs were made, in cells of up to 40 atoms. The k-meshes have 20 to 54 points.", "The magnons are from linear spin-wave theory without anisotropy.", "The Curie–Weiss temperature is much rougher than an ordering temperature, and can have the wrong sign where couplings compete.", "A coupling's neighbours are the number of such pairs that an atom of its first site has, on average.", "With the same couplings, quantum spins S would have mean-field and Curie–Weiss temperatures (S + 1)/S times as large as these classical ones.", "With a U the couplings and magnons may still be too strong. Classical spins order too low, which can hide that in the temperature.", "The remaining notes are on the crystal's structure and ground state.", "In our tests on oxides of divalent Mn or Ni, the gap in r²SCAN with a U was mostly too narrow, by up to 1.8 eV.", "r²SCAN+U can choose the wrong magnetic order, or give one to a crystal that really has none."], "caution": "Some of these results are doubtful; see the notes after them.", "structure": {"cell": {"a": 9.6, "c": 8.046}, "sites": [["Ba", "3a", 0, 0, 0], ["Ni", "9d", 0.5484, 0, 0], ["C", "3b", 0, 0, 0.5], ["C", "9e", 0.4496, 0, 0.5], ["O", "9e", 0.5863, 0, 0.5], ["O", "9e", 0.8652, 0, 0.5], ["O", "18f", 0.0115, 0.2146, 0.2013]], "relaxed_in": "r²SCAN+U (U = 2.4 eV on Ni)", "starting_structure": "a calculated one from the Alexandria database"}, "values": {"neel_temperature_K": 6.3, "mean_field_temperature_K": 9.2, "curie_weiss_temperature_K": -2.9, "model_keeps_the_order": true, "magnon_bandwidth_meV": 2.8, "fastest_magnon_speed_km_per_s": 0.73, "mean_spins_with_what_they_induce_μB": {"Ni": 2.0}, "chief_couplings": [{"pair": "Ni–Ni", "distance_Å": 3.33, "neighbours": 2, "spins": "opposed", "J_meV": -0.58}, {"pair": "Ni–Ni", "distance_Å": 4.47, "neighbours": 2, "spins": "opposed", "J_meV": -0.18}, {"pair": "Ni–Ni", "distance_Å": 4.87, "neighbours": 4, "spins": "parallel", "J_meV": 0.2}, {"pair": "Ni–Ni", "distance_Å": 6.16, "neighbours": 2, "spins": "opposed", "J_meV": 0.32}, {"pair": "Ni–Ni", "distance_Å": 6.16, "neighbours": 4, "spins": "opposed", "J_meV": -0.17}]}, "ground_state": {"method": "r²SCAN+U", "program": "dft", "energy_above_hull_meV_per_atom": 66, "magnetic_order": "antiferromagnetic"}, "notes_on_the_results": {"notes": ["Some of its fitted couplings may be false, so none of these values can be relied on.", "They are fitted to E = −Σ J e·e over pairs of unit vectors, so a positive J favours parallel spins. There are 7 couplings, out to 6.4 Å, which take in those of longer bonds. Of the couplings, 2 are too small to tell from none, and taken as none. The fit misses the energies by 0.01 meV per spin, where those energies span 1.8 meV per spin.", "All of one atom's couplings add up to: Ni +2.38 meV. In such a sum each counts as positive where it favours this order. In the model, parallel spins lie 1.6 meV per spin above this order, with the structure held.", "In the model this order is stable against every small turn, so no spiral, canting or other order lies lower.", "The fit has strong couplings of opposite signs at about 6.2 Å. They may stand in for a longer bond that it lacks, in which case its ordering temperature and magnons may be far off."]}, "run_times": {"this_property": ["r²SCAN+U single point, 4 runs (spin-polarised): from 22 s (20 atoms, 54 k-points) to 30 s (40 atoms, 3×3×3 k-mesh) on 4 vCPUs (AMD EPYC), summing to 1.8 min.", "r²SCAN+U single point, 10 runs (40 atoms, spin-polarised): from 13 s (24 k-points) to 21 s (20 k-points) on 16 vCPUs (AMD EPYC), summing to 2.8 min.", "UppASD, classical Heisenberg Monte Carlo temperature scan with the model's ground state and spin waves (6 spins and 42 couplings per cell, supercells of some thousands of spins): 22 s on 16 vCPUs (AMD EPYC).", "Together these used 58 vCPU-minutes."]}}